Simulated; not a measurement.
{"property": "binding energies and charge levels of a defect pair", "host": "crystalline InGaZnO₄, with Ga and Zn ordered in rows", "formula": "InGaZnO4", "space_group": "P2/m", "defect": "Mg on a site of Zn next to Sn on a site of In", "symbol": "Mg_Zn–Sn_In", "method": "The defects' values and the gaps are calculated by DFT, and not measured. The main ones are the hybrid HSE06's, with PBE0's and r²SCAN's beside them where those were obtained. The program is the DFT code, a plane-wave PAW code, at 420 eV, with one mean-value k-point in each supercell. In every functional the cell is held at r²SCAN's lattice, and the host's sites and the distances between them are r²SCAN's. At each charge r²SCAN relaxed many starts in the small cell (sites, bonds made or broken, spins and random moves), and the best of those in the main cell. HSE06 then relaxed the best few at the charges that might be stable, with further starts where a carrier might settle on one atom. PBE0, whose gap is wider, relaxed HSE06's lowest states again. Charged cells have Kumagai and Oba's correction (Phys. Rev. B 89, 195205), by our own code, with the static permittivity. Band edges are the perfect crystal's in the same functional, a hybrid's from a coarse mesh plus r²SCAN's change to a fine one, and they aren't shifted to the measured gap. As a check of the size, r²SCAN's lowest structures were relaxed again in the large cell. There is no spin–orbit coupling, dispersion term or vibrational energy. Each run's spin is collinear and fixed. Open shells with no net spin were tried only on dangling bonds in a covalent crystal, or where some moments had turned over by themselves. Holes on separate anions were mostly tried only with parallel spins, so their net spin is undecided.", "known_error": "Against 60 measured levels of pairs, most of them in Si and none a deep one in an oxide, this method's HSE06 missed by 0.09 eV on average and by at most 0.42, so close levels or spins may be in the wrong order, and 14 of the 60 came out metastable or at or beyond a band's edge. Against 18 measured binding energies HSE06 missed by 0.21 eV on average and by at most 0.74, nearly always binding too strongly. Other functionals' values weren't checked against measurements. Levels in wide-gap oxides and nitrides are probably less sure, since they move with the share of exact exchange. The large cell moved about 95% of r²SCAN's levels and bindings by 0.09 eV or less, though it tends to move a layered host's further. Searching 61 defects again, with three times the random moves, found a lower state in HSE06 for 5 of them, by 0.2 to 0.5 eV, and at 7 of 183 stable charges.", "definitions": "The two parts are nearest neighbours of their kinds of site, and an interstitial lies beside its partner or on an atom beside it. A binding energy is the separate parts' energy less the pair's, so it's positive where they attract. At a fixed charge the parts share it in the cheapest way that their counted states allow, which may leave a hole (h⁺) or an electron (e⁻) to the crystal. At a given Fermi level each has its own stable charge, and electrons come and go at that level. A neutral defect is the lowest of its neutral state and its charged ones with their carriers given to the crystal, at the band's edge or self-trapped. Each charge has the lowest sites, shape and spin that were found for it, so a level may join states on unlike sites. Levels are thermodynamic. Stable charges, structures and unlabelled values are HSE06's. A level at or just beyond an edge is of a localised state, and may lie inside the real gap, above all where HSE06's is too narrow. Another functional's values are for the same charges, from its own valence band, and may lie outside its own gap. They're left out where no such state was obtained in it, or its lowest isn't counted. A state isn't counted if a carrier has over 30% of its weight spread on the far half of the atoms, so shallow, hydrogen-like levels are missing, and such a donor or acceptor shows as charged across the gap. Nor is one in which the host breaks down at an extreme charge, by joining its anions with more holes than the parts bring or by further atoms leaving their sites, though most that have a milder charge's shape do count, as do most pairs with v_O at +2. Such states weren't searched in full. A state's energy is its cell's less the perfect cell's, with its electrons exchanged at the valence band's top and no reservoir for its atoms. Its nearest atoms are in Å from its middle. An atom's moment is the spin in its share of the cell, which can be a neighbour's dangling bond's. A small v is a vacancy.", "notes_with_values_in_HSE06_unless_they_name_another_method": [], "band_gap_eV": {"HSE06": 2.98, "PBE0": 3.68, "r2SCAN": 1.78}, "binding_energies": {"at_fixed_charge": [{"reaction": "Mg_Zn(0) + Sn_In(+1) → Mg_Zn–Sn_In(+1)", "binding_eV": {"HSE06": 0.01, "PBE0": 0.01, "r2SCAN": 0.01, "r2SCAN_in_the_large_cell": 0.01}}], "by_fermi_level_in_HSE06": [{"fermi_level": "the valence band's top", "reaction": "Mg_Zn(0) + Sn_In(+1) → Mg_Zn–Sn_In(+1)", "binding_eV": {"HSE06": 0.01}}, {"fermi_level": "mid-gap", "reaction": "Mg_Zn(0) + Sn_In(+1) → Mg_Zn–Sn_In(+1)", "binding_eV": {"HSE06": 0.01}}, {"fermi_level": "the conduction band's bottom", "reaction": "Mg_Zn(0) + Sn_In(+1) → Mg_Zn–Sn_In(+1)", "binding_eV": {"HSE06": 0.01}}], "between_neutral_defects_in_HSE06": {"binding_eV": {"HSE06": 0.01}, "with_their_carriers_in_the_crystal": ["Mg_Zn–Sn_In(+1)", "Sn_In(+1)"]}}, "stable_charges_in_HSE06": [1], "charge_transition_levels": [], "parts_alone": {"Mg_Zn": {"stable_charges_in_HSE06": [0], "charge_transition_levels": []}, "Sn_In": {"stable_charges_in_HSE06": [1], "charge_transition_levels": []}}, "states": [{"method": "HSE06", "charge": 1, "stable_for_fermi_levels_eV": [0.0, 2.98], "net_spin_μB": 0, "structure": "One Mg lies on a 5-fold site of Zn, with 5 O at 1.96 to 2.20 Å. One Sn lies on a 6-fold site of In, with 6 O at 2.07 to 2.12 Å. Those two atoms are 3.58 Å apart.", "energy_eV": {"HSE06": 963.167}, "of_which_Kumagai_Oba_correction_eV": 0.128, "nearest_atoms": ["Mg -0.82 0.47 1.52", "Sn 0.82 -0.47 -1.52", "O 0.88 -0.45 1.84", "O -0.76 2.41 1.79", "O -2.54 -0.51 1.68", "O -0.76 0.41 -0.51", "O 0.80 -2.30 -0.55", "O 0.84 1.35 -2.52", "O 2.41 -1.35 -2.52", "O 2.40 0.44 -0.43", "O -0.75 -1.37 -2.64", "O -0.75 0.52 3.72"], "next_state_found": {"method": "HSE06", "higher_by_eV": {"HSE06": 0.04}, "net_spin_μB": 0, "structure": "One Mg lies on a 5-fold site of Zn, with 5 O at 1.96 to 2.21 Å. One Sn lies on a 6-fold site of In, with 6 O at 2.07 to 2.11 Å. Those two atoms are 3.61 Å apart."}}], "search": {"charges_tried": [-1, 0, 1], "r2SCAN_relaxations_in_the_small_cell": 180, "r2SCAN_relaxations_in_the_main_cell": 4, "HSE06_relaxations": 2}, "host_crystal": {"lattice": "relaxed in r²SCAN", "primitive_cell_Å": ["6.6339 0.0247 0.0277", "-1.6478 2.8541 0.0000", "1.6985 0.9806 8.6079"], "atoms_Å": ["Ga 1.6543 2.8578 0.0470", "In 1.6927 2.8800 5.5759", "Ga 0.0327 1.9216 2.4968", "O 1.6350 2.8467 2.2002", "O 0.0520 1.9327 0.3436", "O 6.6606 1.9428 4.4664", "O 5.0066 0.9878 6.7130", "Zn 1.6929 0.9774 8.5639", "In 5.0097 2.8923 5.5897", "Zn 3.3403 1.9285 2.5878", "O 5.0529 2.9173 2.3209", "O 3.2680 1.8868 0.2505", "O 3.3670 1.9440 4.5695", "O 1.6662 0.9620 6.5822"], "static_permittivity_in_r2SCAN_xx_yy_zz": [9.2, 9.1, 17.2], "supercells": {"small": {"atoms": 84, "nearest_image_Å": 9.9}, "main": {"atoms": 168, "nearest_image_Å": 13.2, "matrix": [[-2, -3, 1], [0, 3, -1], [-1, -3, -1]], "k_point": [0.147, 0.187, -0.292]}, "large": {"atoms": 336, "nearest_image_Å": 17.3}}}, "run_times": ["search of many r²SCAN relaxations, four at a time, in the small cell, 6 runs (84 atoms): 496 to 2,032 s each on 16 vCPUs (AMD EPYC).", "r²SCAN relaxation, in the main cell, 5 runs: 75 to 229 s each on 8 vCPUs (AMD EPYC, Intel Xeon).", "HSE06 band edges, in the primitive cell (14 atoms): 20 s on 32 vCPUs (AMD EPYC).", "r²SCAN band edges, in the primitive cell, 2 runs (14 atoms): 8 to 75 s each on 32 vCPUs (AMD EPYC).", "HSE06 relaxation, in the main cell, 3 runs: 7 to 8 s each on one H100.", "r²SCAN relaxation, in the large cell: 64 s on 32 vCPUs (AMD EPYC).", "r²SCAN relaxation, in the large cell: 7 s on one H100.", "PBE0 relaxation, in the main cell, 2 runs: 7 s each on one H100.", "PBE0 band edges, in the primitive cell (14 atoms): 19 s on 32 vCPUs (AMD EPYC)."]}